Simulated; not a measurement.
{"material": "amorphous SiO₂/largely crystalline HfO₂ with an oxide layer of 75% Dy and 25% Sm", "family": "dipole layers between amorphous silica and largely crystalline hafnia", "design": {"dopant": "Dy", "codopant": "Sm", "share": 25}, "added_cations_1e14_per_cm2": {"Dy": 5.44, "Sm": 1.81}, "method": "Learned potentials made this structure. NEP89 quenched the two films, and PET-MAD relaxed them, and then, with every mass set to 25 u, melted the middle of the stack at 5000 K, held it at 3200 K for 4.5 ps, cooled it to 1400 K in 9 ps and then to 100 K, and relaxed it. r²SCAN in our DFT code at 500 eV (PAW, Γ point, dipole correction) then relaxed it for up to 12 steps, towards 0.12 eV/Å. Atoms tagged 0 stayed where the potentials put them, and those tagged 2 moved as one body. The undoped stacks' and crystalline oxides' values were calculated beforehand in our DFT code, with the same PAW files. A threshold shift is the vacuum step of a blank, which is the same stack with a layer of HfO₂, less this stack's. The learned potential is poor for open 4f shells, so it melted Y in place of Dy, and only the DFT relaxation tells the two apart. There Dy is trivalent, with its 4f electrons held in the core, so their levels are left out of the gap. The learned potential is poor for open 4f shells, so it melted Y in place of Sm, and only the DFT relaxation tells the two apart. There Sm is trivalent, with its 4f electrons held in the core, so their levels are left out of the gap.", "check_against_measurements": "This method missed its check: for six elements, differences between mean shifts were 0.32 V off, where 0.25 was allowed and predicting no change gives 0.44. That supports a large change's direction, and not its size. The other quantities are unchecked. Measured with Dy alone, in other stacks: about −0.25 V from a 1 nm cap, of which an unknown share reached the interface (Van Elshocht et al., Journal of Vacuum Science and Technology B 27, 209, 2009). No measured shift was compared for Sm.", "limits": "There is no silicon channel, gate metal or fixed charge, and the layer was put at the interface by hand. The potentials have no explicit long-range electrostatics. PET-MAD's energies favour large dipoles more than r²SCAN's do, so it probably exaggerates differences between layers. The slab's free faces can set its gap. The melt's height is fixed by an assumed volume for each oxide, which the added thickness mostly repeats.", "note": "This is one small glass. Its step scatters from glass to glass by 0.6 to 1.2 V, depending on the layer, so only the mean of many is a prediction. A state's shares are as our DFT code divides it among the atoms, and another division would give other shares.", "caution": "Some of these results are doubtful; see the notes after them.", "zero_of_the_shifts": "The blank only adds HfO₂ to HfO₂, which should shift nothing, yet its vacuum step lies 0.26 ± 0.05 V from that of the stack with no layer, for an unknown cause. So the zero of these shifts is unsure by about that much, and those from the blank were mostly more negative than the measured ones.", "threshold_shift_of_all_cells_V": {"mean": -0.396, "standard_error": 0.062, "cells": 128, "mean_from_the_stack_with_no_layer": -0.131}, "r2SCAN": {"vacuum_step_hafnia_less_silica_eV": -0.194, "slab_gap_eV": 4.115, "highest_filled_state_shares": {"Si": 0.0, "O": 0.95, "Hf": 0.05, "Dy": 0.0, "Sm": 0.0}, "lowest_empty_state_shares": {"Si": 0.02, "O": 0.46, "Hf": 0.37, "Dy": 0.14, "Sm": 0.01}, "threshold_shift_V": -0.202, "largest_force_left_eV_per_angstrom": 0.614, "dopants": {"Dy": {"effective_coordination_number": 5.15, "oxygen_bond_angstrom": 2.252, "share_of_its_oxygens_on_Si": 0.42, "share_of_its_oxygens_on_Hf": 0.62}, "Sm": {"effective_coordination_number": 5.63, "oxygen_bond_angstrom": 2.343, "share_of_its_oxygens_on_Si": 0.69, "share_of_its_oxygens_on_Hf": 0.46}}, "Si_O_Si_bridges": 41, "oxygens_on_one_Si": 15, "O_O_bonds": 0}, "structure_from_the_learned_potentials": {"cell_angstrom": [10.5, 10.5, 30.0], "elements": "Si O O Si Si Si Si O O Si Si O Si O O O O O O Si O O Si O O O O Si O Si O Si O O O O O O Si O O O Si O Si O Si Si O Si O Si Si O O Si O O O O O O O Si O Si O O O O O O O O O O Hf O O O O O O Hf Hf O Hf Hf Hf Hf O Hf O O Hf Hf Hf O O O O O O Hf Hf O O O O O O O Hf O O Hf O O O O O Hf O Hf O O O O O O O Hf O Hf O Hf Hf O O O Hf O Hf Hf Dy O Dy O O Sm O O Dy O Dy O O O O O Sm O Dy Dy", "tags": "11100111110010101000110110011010100010101011100001110010100110110111010111121121121111111211121121112122112111212211122121112212122112112111221111111111111111111111", "positions_angstrom": [[4.499, 1.486, 14.688], [4.372, 5.224, 10.229], [2.928, 7.526, 10.622], [3.596, 3.694, 6.547], [5.059, 10.08, 8.367], [8.005, 4.63, 12.013], [2.355, 8.526, 11.758], [9.478, 10.391, 12.332], [0.096, 2.307, 14.063], [5.13, 9.531, 11.301], [6.963, 6.134, 8.134], [6.933, 4.547, 8.425], [9.934, 9.66, 10.947], [4.485, 0.013, 5.156], [9.122, 4.348, 13.201], [4.47, 0.942, 7.671], [2.37, 0.996, 12.332], [0.477, 1.61, 7.814], [4.698, 9.013, 7.219], [1.615, 8.083, 7.006], [3.828, 6.176, 12.7], [10.245, 5.695, 9.336], [4.222, 6.594, 6.5], [0.149, 3.728, 11.446], [8.134, 3.758, 10.645], [10.227, 4.294, 7.156], [6.672, 10.283, 8.533], [8.393, 8.395, 15.444], [1.493, 9.605, 15.374], [5.058, 1.201, 6.153], [5.924, 5.646, 15.091], [3.952, 9.093, 5.755], [9.912, 0.057, 9.618], [4.401, 7.62, 5.219], [2.312, 8.982, 5.796], [0.42, 6.954, 6.933], [1.671, 8.164, 13.165], [8.428, 6.353, 7.432], [4.372, 3.669, 9.697], [5.656, 6.439, 7.242], [1.052, 9.338, 11.117], [4.059, 3.789, 8.094], [3.083, 2.412, 12.295], [3.439, 2.875, 10.784], [7.252, 3.282, 9.366], [4.502, 2.638, 5.703], [7.608, 0.792, 7.634], [0.862, 3.185, 7.631], [8.03, 2.126, 8.506], [7.527, 7.518, 10.838], [5.26, 0.093, 14.828], [0.712, 4.665, 10.223], [9.959, 5.845, 7.672], [2.048, 3.235, 6.531], [8.818, 8.48, 10.745], [10.395, 0.1, 8.068], [6.943, 7.112, 9.406], [1.39, 3.783, 9.058], [3.802, 5.15, 5.898], [4.522, 9.666, 9.807], [3.828, 9.196, 12.231], [8.996, 0.065, 7.205], [2.106, 3.459, 13.116], [3.321, 6.033, 11.183], [0.916, 9.347, 7.807], [0.315, 3.72, 13.119], [5.771, 2.848, 9.85], [6.176, 8.198, 11.565], [6.688, 1.162, 6.318], [1.847, 5.404, 11.059], [2.917, 7.122, 7.414], [7.983, 6.232, 11.691], [1.284, 0.779, 20.7], [2.953, 5.19, 16.07], [7.394, 1.982, 17.401], [6.699, 0.285, 24.844], [5.5, 2.336, 17.878], [9.01, 10.111, 20.207], [8.629, 6.061, 23.203], [7.484, 1.986, 14.299], [3.269, 2.89, 17.886], [9.893, 4.021, 22.462], [4.457, 2.37, 13.299], [9.643, 5.269, 15.647], [6.458, 3.77, 14.532], [9.461, 2.674, 19.786], [2.696, 1.343, 19.314], [5.119, 6.755, 20.297], [0.162, 2.35, 21.528], [5.227, 5.861, 23.713], [8.959, 7.633, 21.007], [5.498, 2.398, 21.977], [3.934, 5.102, 20.106], [3.539, 9.452, 23.672], [5.62, 10.343, 20.118], [10.278, 5.99, 21.93], [7.566, 7.639, 22.497], [3.955, 2.451, 20.681], [1.935, 0.126, 17.889], [3.696, 10.429, 20.729], [6.611, 4.862, 24.687], [2.992, 1.275, 15.256], [0.331, 7.562, 22.967], [5.459, 9.904, 23.653], [0.65, 7.089, 18.833], [6.343, 8.541, 20.767], [7.373, 2.728, 22.754], [6.198, 6.092, 21.924], [1.5, 3.254, 20.039], [0.955, 8.112, 20.444], [1.951, 2.524, 22.588], [10.148, 5.534, 19.99], [2.703, 0.596, 22.416], [6.025, 7.932, 23.823], [5.154, 2.623, 15.726], [8.02, 8.353, 19.198], [6.985, 9.986, 18.637], [6.344, 0.317, 22.036], [4.585, 4.148, 22.69], [4.513, 0.542, 18.335], [3.472, 6.593, 24.215], [2.872, 4.134, 21.524], [0.11, 3.452, 16.674], [0.384, 9.687, 17.034], [8.508, 9.318, 23.115], [9.852, 0.853, 22.559], [1.703, 5.35, 18.506], [8.864, 2.448, 24.793], [7.992, 4.205, 15.821], [1.8, 5.687, 22.181], [4.419, 1.339, 23.24], [0.102, 4.086, 18.695], [4.609, 6.806, 18.214], [8.141, 0.977, 23.674], [3.965, 7.988, 15.264], [10.22, 9.307, 21.745], [8.265, 4.104, 23.888], [9.778, 0.824, 17.611], [3.766, 7.553, 21.487], [6.405, 1.801, 19.896], [2.422, 7.72, 22.971], [1.418, 9.651, 22.72], [8.384, 1.107, 19.034], [3.594, 5.031, 17.989], [3.556, 9.784, 16.396], [9.533, 7.222, 15.169], [5.346, 7.272, 13.788], [5.566, 4.276, 17.965], [9.194, 9.87, 15.447], [2.058, 3.318, 15.521], [7.32, 8.474, 14.217], [1.626, 7.903, 17.235], [9.0, 1.97, 15.855], [9.767, 8.436, 18.189], [0.907, 0.081, 13.51], [9.772, 5.729, 17.546], [7.045, 6.625, 19.228], [6.563, 4.337, 12.669], [5.996, 0.25, 11.799], [7.59, 7.994, 16.81], [7.367, 0.057, 13.377], [0.7, 4.908, 14.371], [2.052, 7.096, 15.054], [6.544, 6.1, 17.196]]}, "structure_after_r2SCAN": {"cell_angstrom": [10.5, 10.5, 30.0], "elements": "Si O O Si Si Si Si O O Si Si O Si O O O O O O Si O O Si O O O O Si O Si O Si O O O O O O Si O O O Si O Si O Si Si O Si O Si Si O O Si O O O O O O O Si O Si O O O O O O O O O O Hf O O O O O O Hf Hf O Hf Hf Hf Hf O Hf O O Hf Hf Hf O O O O O O Hf Hf O O O O O O O Hf O O Hf O O O O O Hf O Hf O O O O O O O Hf O Hf O Hf Hf O O O Hf O Hf Hf Dy O Dy O O Sm O O Dy O Dy O O O O O Sm O Dy Dy", "tags": "11100111110010101000110110011010100010101011100001110010100110110111010111121121121111111211121121112122112111212211122121112212122112112111221111111111111111111111", "positions_angstrom": [[4.233, 1.445, 14.589], [4.477, 5.366, 10.023], [2.868, 7.599, 10.514], [3.596, 3.694, 6.547], [5.059, 10.08, 8.367], [7.886, 4.696, 11.966], [2.24, 8.429, 11.764], [9.388, 10.574, 12.298], [-0.079, 2.438, 13.958], [4.939, 9.577, 11.284], [6.963, 6.134, 8.134], [6.933, 4.547, 8.425], [9.848, 9.719, 10.996], [4.485, 0.013, 5.156], [8.999, 4.453, 13.163], [4.47, 0.942, 7.671], [2.33, 1.162, 12.103], [0.477, 1.61, 7.814], [4.698, 9.013, 7.219], [1.615, 8.083, 7.006], [4.025, 6.184, 12.482], [10.289, 5.768, 9.312], [4.222, 6.594, 6.5], [0.086, 3.933, 11.417], [8.114, 3.775, 10.639], [10.227, 4.294, 7.156], [6.672, 10.283, 8.533], [8.042, 8.412, 15.422], [0.982, 9.679, 15.183], [5.058, 1.201, 6.153], [5.553, 5.691, 15.074], [3.952, 9.093, 5.755], [9.923, 0.039, 9.618], [4.401, 7.62, 5.219], [2.312, 8.982, 5.796], [0.42, 6.954, 6.933], [1.629, 7.705, 13.034], [8.428, 6.353, 7.432], [4.429, 3.768, 9.663], [5.656, 6.439, 7.242], [0.942, 9.378, 11.314], [4.059, 3.789, 8.094], [2.997, 2.588, 12.216], [3.449, 3.12, 10.781], [7.249, 3.281, 9.36], [4.502, 2.638, 5.703], [7.608, 0.792, 7.634], [0.862, 3.185, 7.631], [8.03, 2.126, 8.506], [7.413, 7.593, 10.844], [5.018, 0.079, 14.731], [0.76, 4.747, 10.181], [9.959, 5.845, 7.672], [2.048, 3.235, 6.531], [8.719, 8.558, 10.829], [10.395, 0.1, 8.068], [6.94, 7.161, 9.375], [1.39, 3.783, 9.058], [3.802, 5.15, 5.898], [4.419, 9.68, 9.763], [3.658, 9.192, 12.249], [8.996, 0.065, 7.205], [1.978, 3.56, 13.08], [3.421, 6.12, 11.016], [0.916, 9.347, 7.807], [0.217, 3.871, 13.067], [5.769, 2.857, 9.842], [6.084, 8.336, 11.517], [6.688, 1.162, 6.318], [1.976, 5.406, 10.949], [2.917, 7.122, 7.414], [7.884, 6.292, 11.665], [0.765, 1.06, 20.506], [2.718, 5.359, 15.873], [6.938, 2.266, 17.291], [6.141, 0.528, 24.663], [5.012, 2.538, 17.781], [8.508, 10.3, 20.02], [8.07, 6.304, 23.023], [7.034, 2.07, 14.199], [2.814, 3.13, 17.75], [9.335, 4.264, 22.281], [4.32, 2.503, 13.283], [9.259, 5.261, 15.402], [5.913, 3.852, 14.323], [8.925, 2.929, 19.618], [2.181, 1.599, 19.136], [4.604, 6.99, 20.135], [-0.383, 2.607, 21.351], [4.668, 6.104, 23.532], [8.448, 7.859, 20.85], [4.934, 2.646, 21.802], [3.3, 5.4, 19.937], [2.981, 9.696, 23.491], [5.106, 10.544, 19.94], [9.716, 6.24, 21.758], [7.007, 7.882, 22.316], [3.428, 2.729, 20.48], [1.385, 0.555, 17.593], [3.179, 10.696, 20.56], [6.053, 5.106, 24.506], [2.66, 1.193, 14.961], [-0.227, 7.805, 22.787], [4.901, 10.147, 23.472], [0.338, 7.413, 18.788], [5.846, 8.756, 20.581], [6.814, 2.971, 22.573], [5.669, 6.305, 21.755], [0.958, 3.563, 19.868], [0.564, 8.384, 20.389], [1.392, 2.767, 22.407], [9.761, 5.882, 19.77], [2.145, 0.839, 22.235], [5.466, 8.175, 23.643], [4.686, 2.628, 15.689], [7.516, 8.528, 18.991], [6.491, 10.199, 18.458], [5.786, 0.56, 21.855], [4.027, 4.391, 22.509], [3.995, 0.739, 18.184], [2.914, 6.836, 24.034], [2.309, 4.383, 21.353], [-0.336, 3.635, 16.503], [-0.099, 9.886, 16.868], [7.949, 9.562, 22.934], [9.293, 1.096, 22.378], [1.12, 5.609, 18.02], [8.305, 2.691, 24.612], [7.575, 4.245, 15.482], [1.241, 5.93, 22.0], [3.861, 1.582, 23.059], [-0.46, 4.362, 18.498], [4.101, 7.103, 18.118], [7.583, 1.22, 23.493], [3.468, 8.117, 15.234], [9.648, 9.555, 21.62], [7.707, 4.347, 23.708], [9.255, 0.988, 17.478], [3.271, 7.807, 21.349], [5.89, 1.996, 19.743], [1.864, 7.963, 22.79], [0.859, 9.894, 22.539], [7.884, 1.323, 18.888], [3.186, 5.361, 17.824], [3.037, 9.834, 16.4], [9.26, 7.289, 15.195], [4.971, 7.434, 13.894], [5.09, 4.482, 17.919], [8.715, 9.928, 15.445], [1.82, 3.36, 15.559], [7.034, 8.409, 14.156], [1.339, 8.314, 17.246], [8.521, 2.142, 15.739], [9.38, 8.556, 18.071], [0.839, 0.453, 13.393], [8.767, 5.625, 17.379], [6.548, 6.8, 19.116], [6.426, 4.378, 12.535], [5.689, 0.372, 11.763], [7.191, 8.037, 16.765], [7.162, 0.073, 13.292], [0.507, 5.036, 14.315], [1.573, 7.176, 15.061], [6.538, 5.929, 17.133]]}, "notes_on_the_results": {"known_limit": "Where our DFT code holds a lanthanide's 4f shell in the core, it uses pslibrary's PAW files with an added f projector. That projector was set by agreement with VASP, so a repeat in VASP isn't wholly independent. "}, "run_times": ["melt and quench of 2 cells with the learned potential PET-MAD, 64 runs (164 atoms): 2,102 to 5,793 s each on 4 vCPUs (AMD EPYC, Intel Xeon).", "r²SCAN relaxation in our DFT code, 128 runs (164 atoms): 162 to 1,256 s each on 16 vCPUs (AMD EPYC, Intel Xeon).", "HSE06 single point in our DFT code, 4 runs (164 atoms): 432 to 1,277 s each on 16 vCPUs (AMD EPYC, Intel Xeon)."]}